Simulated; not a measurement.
{"property": "formation energy and charge levels of a defect in a 2D semiconductor or insulator", "host": "monolayer WS₂ (2H) under 2% biaxial tension", "formula": "WS2", "defect": "an adatom of Hf", "symbol": "Hf_ad", "series": ["Adatoms on monolayer WS₂ under 2% biaxial tension, with what is put in changing", "Hf_ad in monolayer WS₂, with the biaxial strain changing"], "method": "Plane-wave PAW DFT in our DFT code, on a free-standing monolayer that repeats only in its plane, with no symmetry and no vibrations. r²SCAN+rVV10 made 95 rough relaxations in a cell of 48 sites at one k-point, from different sites, remade bonds, random moves and net spins, and from the lowest neutral shapes among 120 relaxations in a learned potential. The search had no starts from the learned potential PET-MAD. In 3,051 other cases its starts gave a neutral form over 0.1 eV (4% of a typical gap) below the other first starts' in 1.0%, and such a form of another defect in 2.4%. That test covered only neutral states. r²SCAN+rVV10 relaxed the lowest few at each charge in the main cell of 108 sites at Γ, and HSE06, which has no dispersion here, relaxed the lowest few of those, and each charge's shape at the next. r²SCAN+rVV10 also tried HSE06's lowest. rev-vdW-DF2 relaxed only r²SCAN+rVV10's lowest, or failing that HSE06's. Each of these three functionals has its own lattice, which is strained and held. Forces were brought under 0.025 eV/Å. The charges from −2 to +2 were tried. The screened hybrid is a single point on HSE06's structure. It is r²SCAN with a share of exact exchange that follows the sheet's calculated screening, from 6% at short range to 100% at long range. Spin–orbit coupling is only in the values that name it, which are single points with any moment along the normal. Each listed charge's lowest state in the main cell was tested by our DFT code's search for lower electronic states. A charged cell is corrected to a lone defect by our own form of the dielectric-slab correction (after Komsa and others, Phys. Rev. X 4, 031044), with r²SCAN+rVV10's static polarisabilities and the far atoms' potentials.", "lab_check_and_known_error": "This kind missed its lab check for levels, sites and ionisation energies, and passed it for the type of doping. The levels were measured by tunnelling in Mo and W dichalcogenides on substrates, while these sheets are free, and are themselves uncertain by 0.1 to 0.35 eV. With spin–orbit shifts added, HSE06's one-electron levels missed 21 measured depths by 0.30 eV on average (14% of the gap, against a mark of 10%), mostly by being shallower, and ordered 87% of clearly different pairs rightly. Its charge transition levels missed 12 by 0.29 eV (15%), the screened hybrid's by 0.27 (14%), and both ordered only 55% rightly. HSE06 had the measured type of doping in 24 of 26 cases, and the site, shape or spin in 10 of 14, some of them measured on thicker crystals, and two hosts' ionisation energies missed by 3% on average. Before doubtful measurements were set aside those were 25 of 29, 10 of 15 and, for three hosts, 6%. No formation energy was checked against a measurement. In r²SCAN+rVV10, and mostly in Mo and W dichalcogenides, a cell about twice as large moved formation energies and levels by 0.02 eV on average (under 1% of the mean energy or gap), though a shallow carrier's can move by 0.2. In that functional VASP repeated 49 formation energies to 0.02 eV on average (0.7% of their mean size), and 99 levels to under 0.01 eV (0.3% of the gap). In 59 cases from across this kind, a search with three times the starts found an HSE06 state that was over 0.1 eV lower (4% of a typical gap) at 10 of 195 charges, by up to 0.85 eV, though at none in a Mo or W dichalcogenide.", "definitions": "A defect counts as named while its guests stay near their sites and no other atom leaves its own by most of a bond. Other defects of the same atoms, such as swaps, weren't searched in full. Charge transition levels are thermodynamic, between the lowest shapes and spins found at each charge, and include the weakly screened energy of charging a sheet in vacuum. Of the band gaps, only the screened hybrid's and G₀W₀'s have that energy too, so a level just beyond another method's edge (a negative depth) can be inside a free sheet's gap. The screened hybrid's depths can be a few tenths of an eV too large, as its gap is mostly wider than G₀W₀'s and lacks spin–orbit coupling. A substrate or a dielectric would narrow the gap, and make donors and acceptors shallower. A carrier spreads over the cell if its mean weight on the outer half of the atoms is over 60% of that on all. A charge that is only such a carrier isn't counted, and a method that doesn't hold a charge has no value for its levels. A defect that is positive at mid-gap acts as a donor, and one that is negative as an acceptor, while a neutral one may still be a deep trap. There two charges are given where a level lies within 0.1 eV, and a neutral defect's spread carrier counts as given up. The screening length is 2π times the in-plane polarisability. One-electron levels are Kohn–Sham eigenvalues above that method's valence band, aligned by the far atoms with no charge correction. They're among the ten bands on either side of the last filled one, less those that spread over the cell. Without spin or spin–orbit coupling each holds two electrons. HSE06's solid reservoirs have r²SCAN+rVV10's cells, which are scaled to its own minimum unless they hold layers, chains or molecules. In a limit that is rich in one of the host's elements, the monolayer sets the other's, and no further compound is considered. A method in which the monolayer is unstable against its elements has no such limits. Heights count from the bent sheet, and nearest atoms are in Å from the defect's middle, with z along the normal. Moments are Hirshfeld's. A small v is a vacancy.", "notes": ["Hf_ad(0) has a spin that may depend on the cell and its k-point, since carriers spread over the cell.", "At the charge -1, r²SCAN+rVV10 didn't hold a further electron at the defect.", "At the charge -2, r²SCAN+rVV10 didn't hold a further electron at the defect.", "In the screened hybrid the charge +2 is stable over less than 0.15 eV, which is within the method's error."], "host_values": {"lattice_constants_Å": {"HSE06": [3.222], "r²SCAN+rVV10": [3.233], "rev-vdW-DF2": [3.237]}, "bonds_in_HSE06_Å": {"W–S": [2.41]}, "band_gap_eV": {"HSE06": 1.87, "screened hybrid": 2.42, "r²SCAN+rVV10": 1.47, "rev-vdW-DF2": 1.45, "r²SCAN+rVV10 with spin–orbit coupling": 1.43}, "valence_band_from_the_vacuum_eV": {"HSE06": -6.02, "screened hybrid": -6.32, "r²SCAN+rVV10": -5.82, "rev-vdW-DF2": -5.87, "r²SCAN+rVV10 with spin–orbit coupling": -5.79}, "static_screening_length_in_r²SCAN+rVV10_Å": 39.2, "formation_energy_eV_per_formula_unit": {"HSE06": -2.7, "r²SCAN+rVV10": -2.51, "rev-vdW-DF2": -2.45}}, "formation_energy_when_neutral_eV": {"caution": "Some of these results are doubtful; see the notes after them.", "from hcp Hf": {"HSE06": 4.49, "r²SCAN+rVV10": 4.33, "rev-vdW-DF2": 4.38}, "notes_on_the_results": {"caution": ["A carrier spreads over the cell, so this value depends on the cell's size. In r²SCAN+rVV10 it moves by +0.23 eV from Γ to the zone's boundary."]}}, "energy_released_as_the_free_neutral_atom_joins_the_sheet_eV": {"HSE06": 1.62, "r²SCAN+rVV10": 2.35, "rev-vdW-DF2": 2.1}, "charge_with_the_Fermi_level_at_mid_gap": {"HSE06": "+1", "screened hybrid": "+1", "r²SCAN+rVV10": "+1", "rev-vdW-DF2": "+1"}, "charges_stable_within_the_gap": {"HSE06": [1, 0], "screened hybrid": [2, 1, 0]}, "charge_transition_levels": [{"transition": "(+2/+1)", "caution": "Some of these results are doubtful; see the notes after them.", "from_the_vacuum_eV": {"HSE06": -6.16, "screened hybrid": -6.23, "r²SCAN+rVV10": -6.25, "rev-vdW-DF2": -6.41, "r²SCAN+rVV10 with spin–orbit coupling": -6.25}, "above_the_valence_band_eV": {"HSE06": -0.13, "screened hybrid": 0.09, "r²SCAN+rVV10": -0.44, "rev-vdW-DF2": -0.54, "r²SCAN+rVV10 with spin–orbit coupling": -0.46}, "below_the_conduction_band_eV": {"HSE06": 2.01, "screened hybrid": 2.33, "r²SCAN+rVV10": 1.91, "rev-vdW-DF2": 1.99, "r²SCAN+rVV10 with spin–orbit coupling": 1.88}, "notes_on_the_results": {"caution": ["At the charge +1 the same atoms were 0.8 eV lower as another defect, in r²SCAN+rVV10's rough search, which isn't counted."]}}, {"transition": "(+1/0)", "caution": "Some of these results are doubtful; see the notes after them.", "from_the_vacuum_eV": {"HSE06": -4.69, "screened hybrid": -4.72, "r²SCAN+rVV10": -4.82, "rev-vdW-DF2": -4.9, "r²SCAN+rVV10 with spin–orbit coupling": -4.83}, "above_the_valence_band_eV": {"HSE06": 1.34, "screened hybrid": 1.6, "r²SCAN+rVV10": 1.0, "rev-vdW-DF2": 0.97, "r²SCAN+rVV10 with spin–orbit coupling": 0.96}, "below_the_conduction_band_eV": {"HSE06": 0.54, "screened hybrid": 0.82, "r²SCAN+rVV10": 0.47, "rev-vdW-DF2": 0.48, "r²SCAN+rVV10 with spin–orbit coupling": 0.47}, "notes_on_the_results": {"caution": ["A carrier spreads over the cell, so this is a shallow, band-like level whose depth is mostly set by the cell's size, above all in the screened hybrid. In r²SCAN+rVV10 it moves by +0.22 eV from Γ to the zone's boundary. At the charge +1 the same atoms were 0.8 eV lower as another defect, in r²SCAN+rVV10's rough search, which isn't counted."]}}], "agreement_of_the_methods": "HSE06, r²SCAN+rVV10 and rev-vdW-DF2 agree on the sign of the formation energy from the elements, and span 0.16 eV, or 4% of the largest. HSE06, screened hybrid, r²SCAN+rVV10 and rev-vdW-DF2 agree on its charge at mid-gap. From the vacuum, the 4 functionals' (+2/+1) levels span 0.25 eV, or 13% of HSE06's gap. From the vacuum, the 4 functionals' (+1/0) levels span 0.21 eV, or 11% of HSE06's gap.", "states": [{"charge": 2, "method": "HSE06", "net_spin_μB": 2, "structure": "One Hf lies 1.57 Å beyond the sheet's outer plane of atoms, in line with a site of W along the normal, with 3 S at 2.46 Å and 1 W at 3.13 Å.", "largest_moments_μB": ["Hf 1.46", "S 0.07", "S 0.07", "S 0.07", "W 0.05"], "Bader_charges_e": ["Hf +1.54"], "one_electron_levels_in_the_gap_eV": {"HSE06": ["0.10 (×2): up, filled, 58% on Hf, 23% on S, 19% on W", "1.29: up, empty, 44% on Hf, 31% on S, 25% on W", "1.70: up, empty, 71% on W, 18% on S, 10% on Hf", "1.75 (×2): up, empty, 36% on W, 34% on S, 31% on Hf", "1.67: down, empty, 65% on W, 26% on S, 9% on Hf", "1.82: down, empty, 47% on W, 27% on S, 26% on Hf"], "r²SCAN+rVV10 with spin–orbit coupling": ["0.07: filled", "0.16: filled", "0.84: empty", "1.19 (×2): empty", "1.25 (×2): empty", "1.30: empty", "1.38: empty"]}, "charge_correction_eV": 3.6, "nearest_atoms": ["Hf 0.00 0.00 3.13", "S 0.00 1.88 1.55", "S 1.63 -0.94 1.55", "S -1.63 -0.94 1.55", "W 0.00 0.00 0.00"], "next_states_found": [{"higher_by_eV": {"HSE06": 0.06}, "net_spin_μB": 0, "structure": "One Hf lies 0.98 Å beyond the sheet's outer plane of atoms, in a hollow, with 3 S at 2.29 and 2.45 (×2) Å and 3 W at 2.65 and 3.78 (×2) Å. Of the host's atoms, these have drawn apart: S–W from 2.41 to 3.55 Å."}]}, {"charge": 1, "method": "HSE06", "net_spin_μB": 3, "structure": "One Hf lies 1.71 Å beyond the sheet's outer plane of atoms, in line with a site of W along the normal, with 3 S at 2.54 Å and 1 W at 3.25 Å.", "largest_moments_μB": ["Hf 2.01", "S 0.11", "S 0.11", "S 0.11", "W 0.07", "W 0.07", "W 0.07"], "Bader_charges_e": ["Hf +1.15"], "one_electron_levels_in_the_gap_eV": {"HSE06": ["0.65 (×2): up, filled, 63% on Hf, 22% on S, 16% on W", "0.97: up, filled, 55% on Hf, 26% on S, 20% on W"], "r²SCAN+rVV10 with spin–orbit coupling": ["0.50: filled", "0.57: filled", "0.76: filled"]}, "charge_correction_eV": 0.91, "nearest_atoms": ["Hf 0.00 0.00 3.27", "S 0.00 1.88 1.56", "S -1.63 -0.94 1.56", "S 1.63 -0.94 1.56", "W 0.00 0.00 0.02"], "next_states_found": [{"higher_by_eV": {"HSE06": 0.25}, "net_spin_μB": 1, "structure": "One Hf lies 1.72 Å beyond the sheet's outer plane of atoms, in line with a site of W along the normal, with 3 S at 2.53 and 2.56 (×2) Å and 1 W at 3.26 Å."}]}, {"charge": 0, "method": "HSE06", "net_spin_μB": 4, "structure": "One Hf lies 1.68 Å beyond the sheet's outer plane of atoms, in line with a site of W along the normal, with 3 S at 2.53 Å and 1 W at 3.22 Å.", "largest_moments_μB": ["Hf 2.09", "W 0.17", "S 0.11", "S 0.11", "S 0.11", "W 0.08", "W 0.08"], "Bader_charges_e": ["Hf +1.06"], "electrons_spread_over_the_cell": 1, "one_electron_levels_in_the_gap_eV": {"HSE06": ["0.70 (×2): up, filled, 62% on Hf, 22% on S, 16% on W", "0.89: up, filled, 61% on Hf, 22% on S, 16% on W"], "r²SCAN+rVV10 with spin–orbit coupling": ["0.59: filled", "0.65: filled", "0.72: filled"]}, "nearest_atoms": ["Hf 0.00 0.00 3.23", "S 0.00 1.89 1.55", "S -1.63 -0.94 1.55", "S 1.64 -0.94 1.55", "W 0.00 0.00 0.02"]}], "lowest_neutral_shapes_of_the_search": [{"method": "r²SCAN+rVV10, roughly, in the small cell", "above_the_lowest_eV": 0.0, "net_spin_μB": 4, "structure": "One Hf lies 1.62 Å beyond the sheet's outer plane of atoms, in line with a site of W along the normal, with 3 S at 2.44 and 2.49 (×2) Å and 1 W at 3.18 Å."}, {"method": "r²SCAN+rVV10, roughly, in the small cell", "above_the_lowest_eV": 0.18, "net_spin_μB": 2, "structure": "One Hf lies 1.24 Å beyond the sheet's outer plane of atoms, in a hollow, with 3 S at 2.33 (×2) and 2.35 Å and 3 W at 3.31 and 3.33 (×2) Å."}], "run_times": ["r²SCAN+rVV10 single point in our DFT code (48 atoms): 14 s on 4 vCPUs (AMD EPYC).", "r²SCAN+rVV10 rough relaxations of the search, up to eight in turn, in our DFT code, 18 runs (49 atoms): 69 to 4,715 s each on 4 vCPUs (AMD EPYC 9755).", "relaxations with a learned potential, and not DFT (49 atoms): 6 s on one shared H100.", "r²SCAN+rVV10 single point in our DFT code, 5 runs (108 to 109 atoms): 24 to 259 s each on 16 vCPUs (AMD EPYC, AMD EPYC 9755, Intel Xeon 6975P-C).", "r²SCAN+rVV10 relaxation in our DFT code, 14 runs (109 atoms): 91 to 663 s each on 16 vCPUs (AMD EPYC 9755, Intel Xeon 6975P-C, Intel Xeon Platinum 8488C).", "HSE06 single point in our DFT code (108 atoms): 12 s on one H200.", "HSE06 relaxation in our DFT code, 5 runs (109 atoms): 14 to 24 s each on one H100.", "HSE06 search for a lower electronic state in our DFT code, 4 runs (109 atoms): 32 to 38 s each on one H100.", "r²SCAN+rVV10 search for a lower electronic state in our DFT code, 4 runs (109 atoms): 249 to 448 s each on 16 vCPUs (AMD EPYC 9755).", "screened hybrid single point in our DFT code (108 atoms): 218 s on 32 vCPUs (AMD EPYC).", "screened hybrid single point with a search for a lower electronic state in our DFT code, 3 runs (109 atoms): 69 to 98 s each on one H100.", "rev-vdW-DF2 single point in our DFT code (108 atoms): 20 s on 16 vCPUs (AMD EPYC).", "rev-vdW-DF2 relaxation with a search for a lower electronic state in our DFT code, 3 runs (109 atoms): 211 to 246 s each on 16 vCPUs (AMD EPYC 9755).", "r²SCAN+rVV10 spin–orbit single point in our DFT code (108 atoms): 127 s on 32 vCPUs (Intel Xeon).", "r²SCAN+rVV10 spin–orbit single point with a search for a lower electronic state in our DFT code, 3 runs (109 atoms): 25 to 28 s each on one H100."]}